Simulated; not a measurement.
{"formula": "ScGeF7", "space_group": "P2_1/m", "property": "Seebeck coefficient against doping and temperature", "of": {"carriers": "holes"}, "method": {"name": "Boltzmann equation at a constant relaxation time, on HSE06's bands with spin–orbit coupling, as our own script fitted them to its levels and r²SCAN's", "program": "The DFT code and BoltzTraP2 26.3.1", "known_error": "In our only tests with gaps over 1 eV in r²SCAN, on three oxides and TiCoSb, whose gaps reach 2.2 eV, it fell short of all 14 measured coefficients, typically by a third."}, "notes": ["BoltzTraP2 interpolated the bands from 147 k-points that symmetry leaves distinct, and misses further points near the edges by about 1 meV.", "Each mass is that of one parabolic band with as many holes and the same conductivity or Seebeck coefficient.", "The values without an axis are for grains of all orientations side by side. In so low a symmetry the axes are the conductivity's principal ones, which are found anew at each doping and temperature.", "While one sign of carrier conducts, the coefficient depends on how the relaxation time changes with energy, and not on its length. The second set of values has scattering in proportion to the density of states, which in doped crystals missed measurements by more, nearly always falling short, and sometimes had the wrong sign.", "Doping only moves the Fermi level in the static crystal's bands, which is crude at 10²¹ per cm³. Phonon drag and polarons are left out, and whether the crystal can be so doped or so heated isn't calculated.", "The remaining notes are on the crystal's structure and ground state.", "The gap of a halide in r²SCAN is typically 25 to 35% too narrow, by our tests."], "caution": "Some of these results are doubtful; see the notes after them.", "structure": {"cell": {"a": 5.544, "b": 5.267, "c": 7.853, "beta": 107.21}, "sites": [["Sc", "2e", 0.125, 0.25, 0.2005], ["Ge", "2e", 0.3429, 0.25, 0.7299], ["F", "2a", 0, 0, 0], ["F", "2e", 0.2697, 0.25, 0.4923], ["F", "2e", 0.4185, 0.25, 0.9614], ["F", "4f", 0.1073, 0.0031, 0.7077], ["F", "4f", 0.4206, 0.5091, 0.266]], "relaxed_in": "r²SCAN", "starting_structure": "a guess, made by putting other elements into another crystal's structure, and relaxing or resizing it with learned potentials"}, "values": {"net_doping_per_cm3": [1e+18, 1e+19, 1e+20, 1e+21], "seebeck_coefficient_microvolt_per_K": {"300 K": [708, 510, 315, 147], "600 K": [810, 611, 414, 223], "900 K": [848, 650, 452, 255]}, "seebeck_coefficient_with_scattering_by_density_of_states_microvolt_per_K": {"300 K": [642, 444, 250, 80], "600 K": [751, 552, 356, 172], "900 K": [805, 607, 409, 216]}, "seebeck_coefficient_by_axis_microvolt_per_K": {"best conducting": {"300 K": [726, 528, 332, 165], "600 K": [822, 624, 426, 232], "900 K": [850, 651, 453, 254]}, "second": {"300 K": [668, 470, 272, 78], "600 K": [742, 544, 346, 153], "900 K": [810, 612, 414, 225]}, "third": {"300 K": [668, 470, 275, 111], "600 K": [801, 603, 407, 229], "900 K": [903, 705, 508, 320]}}, "conductivity_over_relaxation_time_1e18_per_ohm_m_s": {"300 K": [0.0053, 0.053, 0.52, 4.4], "600 K": [0.0039, 0.039, 0.38, 3.6], "900 K": [0.0031, 0.031, 0.31, 2.9]}, "conductivity_over_relaxation_time_by_axis_1e18_per_ohm_m_s": {"best conducting": {"300 K": [0.011, 0.11, 1.1, 10], "600 K": [0.0094, 0.094, 0.93, 9.0], "900 K": [0.0077, 0.076, 0.76, 7.4]}, "second": {"300 K": [0.0037, 0.036, 0.35, 2.4], "600 K": [0.0017, 0.017, 0.16, 1.3], "900 K": [0.001, 0.01, 0.1, 0.87]}, "third": {"300 K": [0.0011, 0.011, 0.1, 0.68], "600 K": [0.0006, 0.006, 0.059, 0.52], "900 K": [0.00053, 0.0053, 0.053, 0.51]}}, "fermi_level_below_the_valence_band_top_eV": {"300 K": [-0.15, -0.09, -0.03, 0.05], "600 K": [-0.37, -0.25, -0.13, 0.0], "900 K": [-0.61, -0.43, -0.25, -0.06]}, "conductivity_mass_in_electron_masses": {"300 K": [5.3, 5.4, 5.5, 6.4], "600 K": [7.3, 7.3, 7.3, 7.8], "900 K": [9.2, 9.2, 9.2, 9.7]}, "seebeck_mass_in_electron_masses": {"300 K": [5.3, 5.3, 5.3, 5.9], "600 K": [5.8, 5.8, 5.8, 5.8], "900 K": [5.2, 5.2, 5.2, 5.1]}, "highest_power_factor_over_relaxation_time_1e10_W_per_m_K2_s": {"300 K": 9.4, "600 K": 18, "900 K": 19}, "doping_at_that_power_factor_per_cm3": {"300 K": 1e+21, "600 K": 1e+21, "900 K": 1e+21}, "seebeck_coefficient_at_that_power_factor_microvolt_per_K": {"300 K": 147, "600 K": 223, "900 K": 255}, "gap_of_these_bands_eV": 7.89}, "ground_state": {"method": "r²SCAN", "program": "dft", "energy_above_hull_meV_per_atom": 0, "magnetic_order": "none"}, "notes_on_the_results": {"notes": ["The holes are so heavy that they may hop rather than move in bands, which the calculation assumes.", "The bands are r²SCAN's, corrected by a fit to HSE06's own levels at 38 k-points. Near the edges the fit misses a point that is left out of it by about 7 meV, on average.", "The bands have a gap of 7.89 eV, against a gap of 6.06 eV in r²SCAN with spin–orbit coupling.", "Within 0.3 eV of their top, the valence bands have maxima at the zone-boundary point k = (0, 0, 0.5) (one valley), at the zone-boundary point k = (0.5, 0, −0.5) (one valley, 0.10 eV lower), at the zone-boundary point k = (0.5, 0.5, −0.5) (one valley, 0.23 eV lower) and at the zone-boundary point k = (0, 0, 0.5) (one valley, 0.26 eV lower). Here k is in the reciprocal axes of the conventional cell. Valleys with a barrier of under 15 meV between them count as one.", "The highest power factor is sought among the dopings of 10¹⁷ to 10²¹ per cm³ that give the coefficient the carriers' own sign, and leave the Fermi level within 0.5 eV of the gap. At 300, 600 and 900 K it is still rising at one of those limits."]}, "run_times": {"this_property": ["r²SCAN+SOC single point with band energies, 5 runs (18 atoms, 48 k-points): from 14 s (bands at 12 k-points) to 50 s (bands at 56 k-points) on 16 vCPUs (Intel Xeon), summing to 2.8 min.", "Gaussian-process model of a hybrid's correction to the bands, 3 runs: 2 s each on 4 vCPUs (AMD EPYC), summing to 6 s.", "HSE06+SOC single point with band energies, 2 runs (18 atoms, 18 k-points, light settings): 2.4 min (bands at 12 k-points) and 3.5 min (bands at 18 k-points) on 16 vCPUs (Intel Xeon).", "BoltzTraP2, band interpolation and Boltzmann transport (18 atoms, 22 bands, 147 irreducible k-points): 5 s on 4 vCPUs (AMD EPYC).", "BoltzTraP2, band interpolation and search for valleys (18 atoms, 22 bands, 147 irreducible k-points): 2 s on 4 vCPUs (AMD EPYC).", "Together these used 2.3 vCPU-hours."]}}